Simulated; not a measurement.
{"formula": "Y3GaO", "space_group": "Pm-3m", "property": "orbital make-up of the electronic states", "method": {"name": "r²SCAN, with Löwdin's projections of the states", "program": "our DFT code", "known_error": "In our tests on 61 crystals, our DFT code and VASP agreed within 0.05 eV on a centre and 1 point on a share nine times in ten, but another choice of orbitals often changes a share by 10 to 60% of itself, and typically moves a centre by 0.1 eV, or by 0.3 for an early metal's d and 0.7 for a metal's p."}, "notes": ["Our DFT code projects the states on free atoms' orbitals, made orthogonal by Löwdin's method, and our own script averages over energy, so counts and shares are approximate.", "A shell's centre is the mean energy of the middle 80% of its filled states, over all its element's atoms, and its marks are the means around their 10% and 90% points. Its count includes its share of the bonds, so a formally empty shell has one too.", "What a shell has below the lowest energy that is counted, as in the 2s bands of N, O and F, is left out, so its count can be short.", "Energies are from the Fermi level, and states are counted down to −12 eV, or −17 for Ga 4s. A shell may have gaps between its marks, so its centre is a mean and needn't be a level. Weight in a distant band can pull a mark far out, and the centre too.", "Densities of states are of both spins, and are converged to about 5%, except beside narrow peaks and in dips. Those at the Fermi level are averaged over about 0.1 eV, so beside a steep edge they take in its tail.", "The rest of the states lies in shells that aren't named, such as most elements' outer s, or in no orbital, as between the atoms. Most metals' empty p shells aren't projected on, so their neighbours' counts and shares take in part of that weight.", "The d shell of Y is wide enough to take in part of the neighbours' states, so its weight in the filled states and at the Fermi level can be too high."], "structure": {"cell": {"a": 4.688}, "sites": [["Y", "3c", 0, 0.5, 0.5], ["Ga", "1a", 0, 0, 0], ["O", "1b", 0.5, 0.5, 0.5]], "relaxed_in": "r²SCAN", "starting_structure": "a calculated one from the Alexandria database"}, "values": {"filled_shells": {"Y 4d": {"electrons_per_atom": 2.0, "centre_eV": -2.38, "lower_mark_eV": -6.9, "upper_mark_eV": -0.3}, "Ga 4s": {"electrons_per_atom": 1.2, "centre_eV": -6.64, "lower_mark_eV": -7.4, "upper_mark_eV": -5.7}, "Ga 4p": {"electrons_per_atom": 2.5, "centre_eV": -2.18, "lower_mark_eV": -3.2, "upper_mark_eV": -1.5}, "O 2p": {"electrons_per_atom": 4.8, "centre_eV": -6.83, "lower_mark_eV": -7.6, "upper_mark_eV": -6.1}}, "states_at_the_fermi_level_per_eV_per_atom": 0.54, "mean_states_per_eV_per_atom_in_ranges_from_the_fermi_level": {"−1.5 to 0 eV": 0.31, "−0.3 to 0 eV": 0.45, "0 to 0.3 eV": 0.72, "0 to 1.5 eV": 0.97}, "shares_at_the_fermi_level_percent": {"Y 4d": 90, "O 2p": 2, "Ga 4p": 2, "the rest": 6}, "states_at_the_fermi_level_per_eV_per_atom_of_its_element": {"Y 4d": 0.81, "Ga 4s": 0.005, "Ga 4p": 0.049, "O 2p": 0.061}}, "ground_state": {"method": "r²SCAN", "program": "our DFT code", "energy_above_hull_meV_per_atom": 89, "magnetic_order": "none"}, "notes_on_the_results": {"notes": ["Within 1.5 eV of the Fermi level the density of states, per eV and atom and averaged over about 0.1 eV, is highest (1.63) at +1.15 eV. It stays above half of that from +0.23 to +1.33 eV. Within 1.5 eV of the Fermi level it is lowest (0.098) at −1.25 eV.", "The remaining notes are on the crystal's structure and ground state.", "Another structure of this formula, one from Alexandria in space group Cmcm, lies 53 meV per atom below the crystal."]}, "run_times": {"this_property": ["Our DFT code, r²SCAN single point with density of states (5 atoms, 8×8×8 k-mesh, 14×14×14 k-mesh for the density of states): 12 s on 4 vCPUs (AMD EPYC)."]}}